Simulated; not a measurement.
{"step": "Co(tmeda)Cl2* → Co(CH3N(CH2)CH2CH2N(CH3)CH3)Cl2* + H*", "covered_by": "Si*, 22 in the cell, or 14.1 a nm²", "abbreviations": {"tmeda": "tetramethylethylenediamine, C6H16N2"}, "face": "CoSi(100)", "about": "Part of a network of reactions for the thermal atomic layer deposition of CoSi on itself. The slab was cut from the crystal at rev-vdW-DF2's lattice (a = 4.419 Å), and is 7.5 Å thick, with its lowest 50% of atoms held and Co and Si outermost. In rev-vdW-DF2 it had the lowest surface energy, by only 1 to 3%, of 29 endings of 6 low-index faces that aren't polar, each in its smallest cell, at chemical potentials midway between those of the film's equilibria with its two neighbouring solids. In rev-vdW-DF2's tests of this slab with Cl, CO and an adatom, a finer k-mesh than the energies' moved an energy of adsorption by up to 0.008 eV (0.5%), a wider cell (where the site was the same) by 0.005 eV (0.3%), and more held layers by 0.01 eV (0.7%), where the percentages are of those energies' mean size. The clean slab has no moment in rev-vdW-DF2, but r²SCAN+rVV10 has a magnetic state that is 20 meV an atom lower, which isn't used.", "method": "Plane-wave PAW DFT in our DFT code. rev-vdW-DF2 made the structures and vibrations, from starts that learned potentials proposed, and r²SCAN+rVV10, optB88-vdW and RPBE are single points on those structures. optB88-vdW is close kin to rev-vdW-DF2, so their agreement shows little. RPBE has no dispersion, so it binds large fragments too weakly, to the slab and to each other. A star marks what is adsorbed. Energies are electronic, with no zero-point energy unless they say so. PET-MAD ran with D3 dispersion. The slab is Co64Si64, with its lowest 64 atoms held, in a cell of 1.56 nm² by 30 Å, with a dipole correction. Its k-mesh is 2×2 shifted for structures and 2×2 shifted for energies, which are extrapolated from a Gaussian smearing of 0.2 eV. Each energy had a search for lower electronic states. rev-vdW-DF2's also tested for a magnet, and the other methods have spin only where it found one. In a bond or a structure the slab's atoms are marked (s) and the layer's (l), and z is from the slab's highest atom under the layer alone. Atoms count as bonded within 1.22 times the sum of their covalent radii plus 0.1 Å, and hollows of different stacking aren't told apart. Wavenumbers are with the slab held still, so by the reduced mass the stretch of a bond to one of its atoms is too low, by up to about half where that atom is much the lighter. The layer is held still too, so the stretch of a heavy atom's bond to one of its light atoms can be several times too low. The layer serves as the surface. Its atoms stay near their places in the lowest arrangement found in which all touch the slab, and none of the slab's moves by over about 1.8 Å. Each energy is taken against that layer alone. Whatever the equation names is added to the whole layer. Whether such a layer would form, or last at a process's temperature, isn't tested here. Each reactant and product is at its lowest found, in a cell of its own with the whole layer.", "the_layer_alone_in_rev-vdW-DF2": {"copies_by_their_bonds": {"Si to 1 Co and 1 Si": 10, "Si to 2 Co and 2 Si": 4, "Si to 2 Co and 3 Si": 2, "Si to 1 Co": 2, "Si to 2 Co and 1 Si": 2, "Si to 1 Si": 2}, "contacts_of_bonding_length_between_copies": {"Si–Si": 30}}, "search": "The learned potential PET-MAD began 18 scans and 40 guesses with the bonds half made, and refined the lowest. DFT tried 1 of its lowest paths, and a lower one may exist. Moves between sites are taken to be faster than the step.", "known_errors": ["Against 15 barriers of small molecules on Ru, Rh, Ir and NiAl, derived from measurements (three are those of functionals that match molecular beams, one of them RPBE), the mean absolute error was 0.41 eV (46% of the mean size) in rev-vdW-DF2, 0.50 (55%) in r²SCAN+rVV10, 0.35 (39%) in optB88-vdW and 0.16 (18%) in RPBE. On average rev-vdW-DF2 put the 7 from the gas 0.56 eV (77%) too low, the 5 splittings on the surface 0.29 eV (31%) too low and the 3 recombinations 0.28 eV (22%) too high. In rev-vdW-DF2, 29 differences between them of over 0.2 eV (0.87 on average) were 58% off, and 86% had the right sign. So rev-vdW-DF2 missed our pass mark (0.2 eV and 25%, with differences under 50% off and 85% right in sign). RPBE met it. Trends between faces are barely tested. No measured case had a halogen, a precursor or a large ligand, or was on Mo or a silicide.", "In all 26 whole reactions that were checked against tabulated enthalpies (of metal halides, carbonyls and RuO₄), all four methods put the way from the gaseous precursor to the film too far uphill, by a mean 1.6 to 1.9 eV a molecule (47% to 57% of the mean size). Their spread doesn't show this error, and how it's shared among the steps is unknown.", "That check is of clean faces. Among spectators only two values were checked, water's binding among O on Ru and CO's barrier to burning among O on Rh (with 0.44 of a layer, against the measured 0.5), and the mean absolute error was 0.18 eV (20% of the mean size) in rev-vdW-DF2, 0.33 (37%) in r²SCAN+rVV10, 0.18 (21%) in optB88-vdW and 0.27 (30%) in RPBE. These are too few for a pass.", "A lower arrangement may exist. A fragment that is no step's reactant has seldom had such a start.", "Of 161 random states and tops on covered faces, a search twice as long from another seed found one lower by over 0.1 eV for 29 (18%), by 1.12 eV at most, and only a higher one for 25. It found one for 1 of the 2 that had none.", "In 14 random cases with no spin in the narrower cells, VASP's r²SCAN+rVV10 gave the saddles' heights over their two ends within 0.008 eV of this program's on average (1.0% of their mean size), and 0.04 eV at worst."], "outcome": "The top is a saddle that was converged on DFT's forces, with a negative curvature along its mode. DFT relaxations from its two sides gave the structures before and after it. Those could stop at 0.05 eV/Å, so either may be a shelf and no true minimum.", "top_above_the_reactants_eV": {"covered": {"rev-vdW-DF2": 1.72, "r²SCAN+rVV10": 1.71, "optB88-vdW": 1.6, "RPBE": 1.3, "range": "0.42 eV, 27% of their mean size (0.12 eV without RPBE)"}, "clean": {"rev-vdW-DF2": 1.22, "r²SCAN+rVV10": 1.28, "optB88-vdW": 1.27, "RPBE": 1.11}}, "top_above_the_free_molecule_eV": {"covered": {"rev-vdW-DF2": -0.58, "r²SCAN+rVV10": 0.27, "optB88-vdW": -0.68, "RPBE": 1.25, "range": "1.93 eV, 278% of their mean size (0.95 eV without RPBE)", "signs": "differ"}, "clean": {"rev-vdW-DF2": -2.5, "r²SCAN+rVV10": -1.9, "optB88-vdW": -2.39, "RPBE": -0.03}}, "rise_of_the_top_from_the_clean_face_eV": {"rev-vdW-DF2": 1.92, "r²SCAN+rVV10": 2.17, "optB88-vdW": 1.7, "RPBE": 1.29, "range": "0.88 eV, 50% of their mean size (0.47 eV without RPBE)", "signs": "agree"}, "rates": {"about": "By transition-state theory, at kT/h over the highest in free energy of the top and the two sides, with no tunnelling, diffusion or count of equivalent paths. Where two fragments meet, a constant is per site, and is to be multiplied by both coverages. The adsorbate's atoms vibrate harmonically on a rigid slab, with imaginary modes and those under 50 cm⁻¹ raised to that, which understates the entropy of what is loosely bound. They leave out the layer's own vibrations and the entropy of its arrangements. The products apart have no energy here, so no rise to them is counted.", "°C": [200, 300, 400], "forward": {"rev-vdW-DF2_zero_point_change_to_the_top_eV": -0.19, "rev-vdW-DF2_prefactor_over_the_top_at_300_°C_per_s": "5.6e+13", "log10_rate_constant_per_s": {"rev-vdW-DF2": [-2.7, 0.3, 2.4], "r²SCAN+rVV10": [-2.6, 0.4, 2.5], "optB88-vdW": [-1.4, 1.4, 3.3], "RPBE": [1.8, 4.0, 5.5], "range": [4.5, 3.7, 3.1], "range_without_RPBE": [1.3, 1.1, 0.9]}}, "from_the_gas": {"about": "Of an ideal gas that is trapped at every collision, and then either leaves or takes this step, on 15 sites a nm².", "collisions_per_site_and_s_at_10_Pa": [5100.0, 4700.0, 4300.0], "log10_chance_per_collision": {"rev-vdW-DF2": [-0.1, -0.6, -1.3], "r²SCAN+rVV10": [-8.5, -8.0, -7.7], "optB88-vdW": [0.0, -0.2, -0.6], "RPBE": [-19.0, -16.7, -15.0], "range": [19.0, 16.5, 14.4], "range_without_RPBE": [8.5, 7.8, 7.1]}}}, "in_rev-vdW-DF2": {"apart": {"Co(tmeda)Cl2*": "Co to 2 Si; Cl to 1 Si (×2)", "H*": "H to 1 Si"}, "along_the_path": {"before": {"eV_against_the_top_on_the_structures_mesh": -1.66, "parting_C7–H10_Å": 1.1, "bonded": "Co to 2 Si; Cl to 1 Si"}, "top": {"eV_against_the_top_on_the_structures_mesh": 0.0, "parting_C7–H10_Å": 2.02, "bonded": "Co to 2 Si; H to 1 Si; Cl to 1 Si"}, "after": {"eV_against_the_top_on_the_structures_mesh": -0.1, "parting_C7–H10_Å": 3.12, "bonded": "Co to 2 Si; H to 1 Si; Cl to 1 Si"}}, "at_the_top": {"bonds_to_the_slab_Å": {"Co1–Si(l)": [2.21, 2.27], "H10–Si(l)": [1.55], "Cl27–Si(l)": [2.4]}, "own_bonds_Å": {"C2–N6": 1.46, "N6–C7": 1.33, "N6–C11": 1.47, "C11–C14": 1.53, "Co1–N17": 2.14, "C14–N17": 1.49, "N17–C18": 1.49, "N17–C22": 1.48, "Co1–Cl26": 2.22, "Co1–Cl27": 2.25}, "bader_charge_e": -1.04, "bader_charges_e": {"Co1": 0.21, "C2": 0.32, "N6": -1.1, "C7": 0.49, "C11": 0.32, "C14": 0.3, "N17": -0.92, "C18": 0.28, "C22": 0.3, "Cl26": -0.6, "Cl27": -0.61}, "work_function_eV": {"the_layer_alone": 4.49, "with_it": 3.1}, "moment_of_the_cell_μB": 0.34, "wavenumbers_cm-1": "127i 37 43 57 69 89 100 113 122 132 151 161 170 200 213 234 244 256 274 285 292 310 327 336 361 381 443 472 486 546 614 646 752 781 785 890 949 978 998 1017 1049 1078 1085 1107 1134 1158 1212 1239 1264 1300 1341 1364 1383 1391 1404 1407 1414 1424 1429 1433 1434 1447 1458 1467 1513 1738 2867 2885 2890 2899 2927 2989 3001 3004 3007 3025 3051 3058 3060 3073 3192", "structure_Å": "Co1 0.00 0.00 3.81; C2 1.56 -2.34 6.62; H3 2.09 -3.26 6.33; H4 1.63 -2.21 7.71; H5 0.51 -2.43 6.31; N6 2.19 -1.20 5.95; C7 3.23 -1.40 5.14; H8 3.69 -2.39 5.11; H9 3.73 -0.55 4.69; H10 2.73 -2.19 3.35; C11 1.89 0.14 6.48; H12 2.40 0.86 5.84; H13 2.39 0.18 7.48; C14 0.42 0.49 6.69; H15 0.34 1.13 7.59; H16 -0.17 -0.42 6.88; N17 -0.23 1.20 5.56; C18 -1.68 1.33 5.85; H19 -2.16 1.88 5.02; H20 -1.83 1.89 6.79; H21 -2.13 0.34 5.92; C22 0.29 2.59 5.46; H23 1.38 2.60 5.34; H24 -0.15 3.09 4.59; H25 0.03 3.15 6.38; Cl26 -1.25 -1.63 4.66; Cl27 1.79 1.22 3.19; Si(l) -0.92 0.91 2.02; Si(l) 0.01 -1.38 2.01; Si(l) 2.32 -2.04 1.86; Si(l) 2.10 0.16 1.06"}}, "notes": ["Co(tmeda)Cl2* is bound differently on the clean face (Co to 2 Co and 2 Si; N to 1 Co; Cl to 1 Co (×2)), so the two faces' values are of unlike states."], "doubts": ["Some of these results are doubtful; see the notes after them."], "notes_on_the_results": {"doubts": ["Co(tmeda)Cl2* moves an atom of the slab or the layer by 0.93 Å, so it doesn't simply lie on the face as that was cut.", "In rev-vdW-DF2 2 of 5 starts of Co(tmeda)Cl2* didn't stay as they were. The lowest of those became Co(tmeda)Cl* + Cl*, 0.93 eV below the given state, which may be short-lived.", "Co(tmeda)Cl2* on the clean face has a moment, but r²SCAN+rVV10 would make the whole slab a magnet. So that method ran without spin, and its energy includes rev-vdW-DF2's change with spin, of -0.00 eV.", "The top moves an atom of the slab or the layer by 1.1 Å, so it doesn't simply lie on the face as that was cut.", "The top has a moment, but r²SCAN+rVV10 would make the whole slab a magnet. So that method ran without spin, and its energy includes rev-vdW-DF2's change with spin, of -0.01 eV."]}, "run_times": ["a search for a fragment's layers with the learned potential PET-MAD (160 atoms): 7,965 s on 16 vCPUs (AMD EPYC).", "anneals by molecular dynamics, and relaxations with a learned potential, and not DFT (150 atoms): 121 s on one shared H100.", "relaxations with a learned potential, and not DFT (150 atoms): 2 s on one shared H100.", "rev-vdW-DF2 relaxation of a slab in our DFT code, 5 runs (150 atoms): 144 to 701 s each on 16 vCPUs (AMD EPYC, Intel Xeon).", "rev-vdW-DF2 single point on a slab in our DFT code, with a search for lower electronic states, 5 runs (150 to 177 atoms): 52 to 2,998 s each on 16 vCPUs (AMD EPYC, Intel Xeon).", "a search for a fragment's poses with the learned potential PET-MAD (177 atoms): 3,023 s on 16 vCPUs (AMD EPYC).", "a search for a step's saddles with the learned potential PET-MAD (177 atoms): 5,415 s on 16 vCPUs (Intel Xeon).", "rev-vdW-DF2 search for a saddle and its ends in our DFT code, with the learned potential PET-MAD choosing the steps (177 atoms): 4,313 s on 16 vCPUs (Intel Xeon).", "r²SCAN+rVV10 single point on a slab in our DFT code, with a search for lower electronic states, 2 runs (150 to 177 atoms): 496 to 736 s each on 16 vCPUs (Intel Xeon).", "optB88-vdW single point on a slab in our DFT code, with a search for lower electronic states, 2 runs (150 to 177 atoms): 60 to 6,778 s each on 16 vCPUs (AMD EPYC, Intel Xeon).", "RPBE single point on a slab in our DFT code, with a search for lower electronic states, 2 runs (150 to 177 atoms): 80 to 2,236 s each on 16 vCPUs (Intel Xeon).", "rev-vdW-DF2 force constants of an adsorbate by finite differences in our DFT code, 5 runs (177 atoms): 1,009 to 3,947 s each on 16 vCPUs (AMD EPYC, Intel Xeon)."]}